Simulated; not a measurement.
{"step": "SiCl4* → SiCl3* + Cl*", "face": "HfSi(210)", "about": "Part of a network of reactions for the thermal atomic layer deposition of HfSi on itself. The slab was cut from the crystal at rev-vdW-DF2's lattice (a = 6.878, b = 3.778, c = 5.234 Å), and is 6.0 Å thick, with its lowest 42% of atoms held and Si outermost. In rev-vdW-DF2 it had the lowest surface energy of 39 endings of 9 low-index faces that aren't polar, each in its smallest cell, at chemical potentials midway between those of the film's equilibria with its two neighbouring solids. In rev-vdW-DF2's tests of this slab with Cl, CO and an adatom, a finer k-mesh than the energies' moved an energy of adsorption by up to 0.004 eV (0.2%), a wider cell (where the site was the same) by 0.009 eV (0.5%), and more held layers by 0.07 eV (4.1%), where the percentages are of those energies' mean size.", "method": "Plane-wave PAW DFT in our DFT code. rev-vdW-DF2 made the structures and vibrations, from starts that learned potentials proposed, and r²SCAN+rVV10, optB88-vdW and RPBE are single points on those structures. optB88-vdW is close kin to rev-vdW-DF2, so their agreement shows little, and RPBE has no dispersion, so it binds large fragments too weakly. A star marks what is adsorbed. Each fragment is alone in its cell on a clean face, where a film that grows is crowded and rough. Energies are electronic, with no zero-point energy unless they say so. The slab is Hf24Si24, with its lowest 20 atoms held, in a cell of 1.07 nm² by 25 Å, with a dipole correction. Its k-mesh is 2×2 shifted for structures and 3×3 for energies, which are extrapolated from a Gaussian smearing of 0.2 eV. Each energy had a search for lower electronic states. rev-vdW-DF2's also tested for a magnet, and the other methods have spin only where it found one. Wavenumbers are with the slab held still, so by the reduced mass the stretch of a bond to one of its atoms is too low, by up to about half where that atom is much the lighter. Reactants and products are each at their lowest found, and apart, from runs that aren't among those timed here. For a metal complex that any cycle doses, a whole silane, H2, O2, O3 and N2O, that is only among the forms in which it lands from the gas. Free molecules and solids were relaxed in rev-vdW-DF2 too, in cells and meshes of their own, and each method has one cutoff for them and the slab. Atoms count as bonded within 1.22 times the sum of their covalent radii plus 0.1 Å, and hollows of different stacking aren't told apart.", "search": "The learned potential PET-MAD began 18 scans and 40 guesses with the bonds half made, and refined the lowest, which it also tried at 24 other places. Another learned potential climbed from 32 copies of the lowest tops. DFT tried 3 of the lowest paths, and a lower one may exist. Moves between sites and conformers are taken to be faster than the step. One calculator jumped between all these structures, which is the likely cause of any warning on its trajectory's energy.", "known_errors": ["Against 15 barriers of small molecules on Ru, Rh, Ir and NiAl, derived from measurements (three are those of functionals that match molecular beams, one of them RPBE), the mean absolute error was 0.41 eV (46% of the mean size) in rev-vdW-DF2, 0.50 (55%) in r²SCAN+rVV10, 0.35 (39%) in optB88-vdW and 0.16 (18%) in RPBE. On average rev-vdW-DF2 put the 7 from the gas 0.56 eV (77%) too low, the 5 splittings on the surface 0.29 eV (31%) too low and the 3 recombinations 0.28 eV (22%) too high. In rev-vdW-DF2, 29 differences between them of over 0.2 eV (0.87 on average) were 58% off, and 86% had the right sign. So rev-vdW-DF2 missed our pass mark (0.2 eV and 25%, with differences under 50% off and 85% right in sign). RPBE met it. Trends between faces are barely tested. No measured case had a halogen, a precursor or a large ligand, or was on Mo or a silicide.", "A random 162 steps were searched again on PET-MAD alone, about three times as hard and from another seed. In rev-vdW-DF2 its top was over 0.1 eV lower (about 14% of a typical barrier) in 24, and that much higher in 11. Only 10 of the lower ones were converged saddles that lead to the products, and those were at most 0.5 eV lower.", "As a test of the program alone, VASP made r²SCAN+rVV10 single points on the same structures for 1099 steps of smaller fragments without spin. Its barriers differed from our DFT code's by a mean 0.004 eV (0.6% of their mean size), and by at most 0.03."], "outcome": "The top is a saddle that was converged on DFT's forces, with a negative curvature along its mode. DFT relaxations from its two sides gave the structures before and after it. Those could stop at 0.05 eV/Å, so either may be a shelf and no true minimum. The saddle's mode hardly changes the reacting Si–Cl distance, so it's mainly another motion, such as a turn, a slide or an approach to the slab.", "top_above_the_reactants_eV": {"rev-vdW-DF2": 0.23, "r²SCAN+rVV10": 0.33, "optB88-vdW": 0.26, "RPBE": 0.45, "range": "0.22 eV, 69% of their mean size (0.10 eV without RPBE)"}, "top_above_the_free_molecule_eV": {"rev-vdW-DF2": -0.41, "r²SCAN+rVV10": -0.35, "optB88-vdW": -0.48, "RPBE": 0.64, "range": "1.12 eV, 238% of their mean size (0.13 eV without RPBE)", "signs": "differ, but only by RPBE's"}, "reaction_energy_eV": {"rev-vdW-DF2": -2.24, "r²SCAN+rVV10": -2.12, "optB88-vdW": -2.25, "RPBE": -1.84, "range": "0.41 eV, 19% of their mean size (0.13 eV without RPBE)", "signs": "agree"}, "rates": {"about": "By transition-state theory, at kT/h over the highest in free energy of the top and the two sides, with no tunnelling, diffusion or count of equivalent paths. Where two fragments meet, a constant is per site, and is to be multiplied by both coverages. The adsorbate's atoms vibrate harmonically on a rigid slab, with imaginary modes and those under 50 cm⁻¹ raised to that, which understates the entropy of what is loosely bound.", "°C": [200, 300, 400], "forward": {"rev-vdW-DF2_zero_point_change_to_the_top_eV": -0.02, "rev-vdW-DF2_prefactor_over_the_top_at_300_°C_per_s": "2.0e+12", "log10_rate_constant_per_s": {"rev-vdW-DF2": [10.1, 10.5, 10.8], "r²SCAN+rVV10": [9.1, 9.7, 10.1], "optB88-vdW": [9.8, 10.3, 10.6], "RPBE": [7.7, 8.6, 9.1], "range": [2.4, 1.9, 1.7], "range_without_RPBE": [1.0, 0.8, 0.7]}}, "backward": {"rev-vdW-DF2_zero_point_change_to_the_top_eV": 0.02, "rev-vdW-DF2_prefactor_over_the_top_at_300_°C_per_s": "2.3e+12", "log10_rate_constant_per_s": {"rev-vdW-DF2": [-14.0, -9.4, -6.2], "r²SCAN+rVV10": [-13.9, -9.3, -6.1], "optB88-vdW": [-14.5, -9.8, -6.5], "RPBE": [-12.2, -7.9, -4.9], "range": [2.3, 1.9, 1.6], "range_without_RPBE": [0.6, 0.5, 0.4]}}, "from_the_gas": {"about": "Of an ideal gas that is trapped at every collision, and then either leaves or takes this step, on 15 sites a nm².", "collisions_per_site_and_s_at_10_Pa": [6200.0, 5600.0, 5200.0], "log10_chance_per_collision": {"rev-vdW-DF2": [-0.1, -0.4, -0.6], "r²SCAN+rVV10": [-0.4, -0.7, -1.0], "optB88-vdW": [0.0, -0.1, -0.3], "RPBE": [-10.7, -9.3, -8.3], "range": [10.7, 9.2, 8.0], "range_without_RPBE": [0.4, 0.6, 0.7]}}}, "in_rev-vdW-DF2": {"apart": {"SiCl4*": "Cl to 1 Hf", "Cl*": "Cl to 1 Hf", "SiCl3*": "Si to 1 Hf; Cl to 1 Hf (×2)"}, "along_the_path": {"before": {"eV_against_the_top_on_the_structures_mesh": -0.23, "parting_Si2–Cl5_Å": 2.03, "bonded": "Cl to 1 Hf"}, "top": {"eV_against_the_top_on_the_structures_mesh": 0.0, "parting_Si2–Cl5_Å": 2.08, "bonded": "Cl to 1 Hf (×2)"}, "after": {"eV_against_the_top_on_the_structures_mesh": -1.5, "parting_Si2–Cl5_Å": 3.74, "bonded": "Cl to 1 Hf (×3); Si to 1 Si"}}, "at_the_top": {"bonds_to_the_slab_Å": {"Cl1–Hf(s)": [2.88], "Cl4–Hf(s)": [2.67]}, "own_bonds_Å": {"Cl1–Si2": 2.12, "Si2–Cl3": 2.08, "Si2–Cl4": 2.15, "Si2–Cl5": 2.08}, "bader_charge_e": -0.36, "bader_charges_e": {"Cl1": -0.76, "Si2": 2.56, "Cl3": -0.71, "Cl4": -0.73, "Cl5": -0.72}, "work_function_eV": {"clean": 4.4, "with_it": 4.58}, "d_band_centre_of_the_bonded_atoms_when_clean_eV": 1.42, "largest_move_of_a_slab_atom_Å": 0.07, "wavenumbers_cm-1": "86i 33 40 47 72 76 115 142 178 206 223 274 462 483 526", "structure_Å": "Cl1 0.00 0.00 2.06; Si2 -1.15 1.59 2.85; Cl3 -1.35 0.90 4.80; Cl4 -3.23 1.45 2.30; Cl5 -0.31 3.46 3.20; Hf(s) -0.13 -0.01 -0.82; Hf(s) -3.16 1.38 -0.37"}}, "notes": ["SiCl4* is taken as it lands from the gas, with no full bond from its Si to the slab. A form with one may be much lower, and may be the one in which it lands on another face.", "In RPBE the reactant lies above the free molecule at this structure, so that method's rates here mean little."], "run_times": ["a search for a fragment's poses with the learned potential PET-MAD (53 atoms): 413 s on 16 vCPUs (Intel Xeon).", "a search for a step's saddles with the learned potential PET-MAD (53 atoms): 995 s on 16 vCPUs (AMD EPYC).", "rev-vdW-DF2 search for a saddle and its ends in our DFT code, with the learned potential PET-MAD choosing the steps, 2 runs (53 atoms): 365 to 425 s each on 16 vCPUs (AMD EPYC).", "rev-vdW-DF2 relaxation of a slab in our DFT code (48 atoms): 69 s on 16 vCPUs (Intel Xeon).", "rev-vdW-DF2 single point on a slab in our DFT code, with a search for lower electronic states, 3 runs (48 to 53 atoms): 46 to 207 s each on 16 vCPUs (AMD EPYC).", "r²SCAN+rVV10 single point on a slab in our DFT code, with a search for lower electronic states, 2 runs (48 to 53 atoms): 94 to 206 s each on 16 vCPUs (AMD EPYC, Intel Xeon).", "optB88-vdW single point on a slab in our DFT code, with a search for lower electronic states, 2 runs (48 to 53 atoms): 54 to 55 s each on 16 vCPUs (Intel Xeon).", "RPBE single point on a slab in our DFT code, with a search for lower electronic states, 2 runs (48 to 53 atoms): 33 to 37 s each on 16 vCPUs (AMD EPYC).", "searches for saddles and their ends with a learned potential, and not DFT (53 atoms): 21 s on one shared H100.", "rev-vdW-DF2 force constants of an adsorbate by finite differences in our DFT code (53 atoms): 380 s on 16 vCPUs (AMD EPYC)."]}